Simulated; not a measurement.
{"formula": "V3FeCo4", "space_group": "Amm2", "property": "electric field gradients and quadrupole couplings", "method": {"name": "r²SCAN", "program": "dft", "known_error": "In our tests on 74 crystals, none a known magnet or with a U, 83 quadrupole couplings lay typically 10% from the measured ones, but small ones can be far off, and in four salts with nearly degenerate d orbitals Fe's Mössbauer splittings were mostly 1.6 to 3 times too large."}, "notes": ["The gradients are for atoms at rest. Vzz is the tensor's principal value of largest size. A coupling is the size of eQVzz/h, for the isotope's tabulated quadrupole moment Q (Stone, IAEA, INDC(NDS)-0833, 2021). A site's number counts its element's sites in the structure's order.", "The gradients are those of the magnetic state, whose order, uneven filling of the orbitals or slight distortion can give a site a gradient or an asymmetry that the structure's symmetry forbids. Where it makes a site's atoms differ, the largest is given. An NQR line leaves out the hyperfine field of that order, which would split it.", "The remaining notes are on the crystal's structure and ground state.", "r²SCAN puts the magnetic metals Cr, Fe and Co too low in energy beside many of their compounds, so one that has been made can seem unstable, most of all where that element is among its competing phases.", "r²SCAN can give a metal moments that are too large, or that the real one lacks, and can choose the wrong order."], "caution": "Some of these results are doubtful; see the notes after them.", "structure": {"cell": {"a": 3.97, "b": 7.575, "c": 6.199}, "sites": [["V", "2a", 0, 0, 0], ["V", "4e", 0.5, 0.222, 0.4989], ["Fe", "2b", 0.5, 0, 0.7847], ["Co", "2a", 0, 0, 0.5011], ["Co", "2b", 0.5, 0, 0.2175], ["Co", "4d", 0, 0.2486, 0.2502]], "relaxed_in": "r²SCAN", "starting_structure": "a calculated one from the Alexandria database"}, "values": {"sites": {"V1": {"Vzz_1e21_V_per_m2": -3.69, "asymmetry": 0.36, "Vzz_axis": "along a", "isotope": "51V", "quadrupole_coupling_size_MHz": 4.64, "highest_NQR_line_MHz": 0.982}, "V2": {"Vzz_1e21_V_per_m2": 0.77, "asymmetry": 0.7, "Vzz_axis": "along a", "isotope": "51V", "quadrupole_coupling_size_MHz": 0.974, "highest_NQR_line_MHz": 0.198}, "Fe": {"Vzz_1e21_V_per_m2": 2.12, "asymmetry": 0.14}, "Co1": {"Vzz_1e21_V_per_m2": -2.28, "asymmetry": 0.24, "isotope": "59Co", "quadrupole_coupling_size_MHz": 23.2, "highest_NQR_line_MHz": 4.93}, "Co2": {"Vzz_1e21_V_per_m2": 2.7, "asymmetry": 0.9, "isotope": "59Co", "quadrupole_coupling_size_MHz": 27.5, "highest_NQR_line_MHz": 5.38}, "Co3": {"Vzz_1e21_V_per_m2": 2.19, "asymmetry": 0.35, "isotope": "59Co", "quadrupole_coupling_size_MHz": 22.3, "highest_NQR_line_MHz": 4.71}}}, "ground_state": {"method": "r²SCAN", "program": "dft", "energy_above_hull_meV_per_atom": 153, "magnetic_order": "ferrimagnetic"}, "notes_on_the_results": {"notes": ["By Löwdin's projections, V1's d orbitals hold 4.03 electrons, and dxy + dx²−y² − (dxz + dyz)/2 − dz² is −0.11, with z along the axis of Vzz; V2's d orbitals hold 4.00 electrons, and dxy + dx²−y² − (dxz + dyz)/2 − dz² is +0.07, with z along the axis of Vzz. These counts move charge from anions to cations, so they compare only between sites with like neighbours, and to about 0.03 electron. A positive imbalance makes Vzz more positive, but uneven p orbitals, which aren't counted, often outweigh it.", "At Fe, Co1, Co2 and Co3, a coarser mesh of k-points may change the gradient by up to a quarter, or by 0.04 × 10²¹ V/m² where it is small.", "Where the asymmetry is near 1, Vzz's sign and axis say little.", "The remaining notes are on the crystal's structure and ground state.", "The crystal's relaxation moved far from the starting structure.", "The crystal's relaxation began in space group Pmn2_1 with 16 atoms in the primitive cell, and ended within 0.03 Å of the higher symmetry of space group Amm2.", "Against the structure on which the magnetic orders were first compared, the lowest one's relaxation strains the crystal by up to 2.4% and shifts atoms by up to 0.05 Å."]}, "run_times": {"this_property": ["r²SCAN single point with electric field gradients, 2 runs (16 atoms, spin-polarised): 1.9 min (480 k-points) and 3.9 min (1,008 k-points) on 16 vCPUs.", "r²SCAN single point (16 atoms, 480 k-points, spin-polarised): 6.2 min on 16 vCPUs (Intel Xeon).", "Together these used 3.2 vCPU-hours."]}}